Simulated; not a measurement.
{"formula": "La2Ru2Sn", "space_group": "C2/c", "property": "relaxed structure and formation energy", "method": {"name": "r²SCAN", "program": "dft", "known_error": "On alloys and other crystals with few anions or none in our tests, it missed measured formation enthalpies by 0.05 eV per atom and volumes by 1.5% on average. Its competing phases and elements may have used any of our builds. Put on one zero, their energies agreed within 0.13 meV per atom in nine of ten, but about one magnetic run in fifty ended in another state."}, "notes": ["A learned potential took the relaxation's first steps, and DFT finished it. No distortion of lower symmetry was looked for, except any that an order of spins or orbitals brings, so the crystal may be unstable against one.", "The values with spin–orbit coupling rest on a further run, with no atom moved. All the others leave it out.", "The hull is built from a list of measured and predicted phases of these elements, in the same method. Most of those were relaxed by a learned potential and then loosely by DFT, which in a few left the potential's cell as it was.", "In our tests the cohesive energies of 22 transition metals missed by 0.4 eV per atom on average, and a compound carries its elements' errors in proportion.", "The states at the Fermi level are averaged over about 0.1 eV.", "The formation energy is relative to double hcp La, hcp Ru and grey Sn.", "Our list of phases has no other structure of this formula, so none was compared.", "r²SCAN puts grey tin, the reference for Sn, about 0.1 eV per atom too far below white tin, the metal (against the real difference in Mehl et al., arXiv:2010.07168). So a metal's formation energy can be about 0.1 eV too high for each Sn atom, as our fit to measured intermetallics also finds, with a wide scatter. That changes its energy above the hull only where elemental Sn is a competing phase."], "values": {"formation_energy_eV_per_atom": -0.479, "energy_above_hull_meV_per_atom": 34, "cohesive_energy_eV_per_atom": 5.22, "band_gap_eV": 0.0, "states_at_fermi_level_per_eV_per_atom": 0.34, "unenhanced_sommerfeld_coefficient_mJ_per_K2_per_mol_of_atoms": 0.81, "density_g_per_cm3": 8.37, "volume_Å3_per_atom": 23.76, "magnetic_order": "none", "formation_energy_with_spin_orbit_eV_per_atom": -0.482, "band_gap_with_spin_orbit_eV": 0.0, "states_at_fermi_level_with_spin_orbit_per_eV_per_atom": 0.34, "dimensions_of_bonding": 3, "is_polar": false, "nearest_neighbours_Å": {"Ru–Ru": 2.44, "Ru–Sn": 2.79, "La–Ru": 3.07}, "neighbours": {"La": "6 Ru at 3.07 to 3.32 Å, 4 Sn at 3.35 to 3.61 Å and 5 La at 3.71 to 3.83 Å", "Ru": "1 Ru at 2.44 Å, 2 Sn at 2.79 and 2.80 Å and 6 La at 3.07 to 3.32 Å", "Sn": "4 Ru (2 at 2.79 and 2 at 2.80 Å) and 8 La at 3.35 to 3.61 Å"}, "lowest_mixture_of_other_formulas": [{"formula": "La3RuSn", "space_group": "Pnma", "share_of_atoms": 0.4, "formation_energy_eV_per_atom": -0.632, "structure_is_by_analogy": true}, {"formula": "Ru", "share_of_atoms": 0.32}, {"formula": "La4Sn3", "space_group": "I-43d", "share_of_atoms": 0.28, "formation_energy_eV_per_atom": -0.931, "structure_is_by_analogy": true}], "energy_above_that_mixture_meV_per_atom": 34}, "structure": {"cell": {"a": 10.22, "b": 5.835, "c": 8.272, "beta": 105.61}, "sites": [["La", "8f", 0.1433, 0.1527, 0.1452], ["Ru", "8f", 0.146, 0.3438, 0.5104], ["Sn", "4e", 0, 0.6258, 0.25]], "relaxed_in": "r²SCAN", "before_relaxation": {"source": "a calculated one from the Open Quantum Materials Database", "space_group": "C2/c", "cell": {"a": 10.277, "b": 5.817, "c": 8.313, "beta": 106.15}, "sites": [["La", "8f", 0.1439, 0.151, 0.1455], ["Ru", "8f", 0.1452, 0.3431, 0.5137], ["Sn", "4e", 0, 0.6264, 0.25]]}}, "notes_on_the_results": {"notes": ["No lower state came from starting with parallel spins."]}, "run_times": {"relaxation_and_ground_state": ["The learned potential PET-MAD, first guess at the structure, which DFT may not use (10 atoms): 15 s on 4 vCPUs (AMD EPYC).", "r²SCAN single point, 2 runs (10 atoms): 14 s (144 k-points, light settings) and 19 s (48 k-points, spin-polarised) on 4 vCPUs (AMD EPYC).", "r²SCAN single point, 3 runs (10 atoms): from 11 s (144 k-points, spin-polarised, light settings) to 13 s (405 k-points) on 16 vCPUs (AMD EPYC), summing to 36 s.", "r²SCAN relaxation (10 atoms, 192 k-points, 9 steps): 27 s on 16 vCPUs (AMD EPYC).", "r²SCAN single point with band energies (10 atoms, 200 k-points, bands at 268 k-points): 15 s on 16 vCPUs (AMD EPYC).", "r²SCAN single point with density of states (10 atoms, 75 k-points, 600-point k-mesh for the density of states): 10 s on 16 vCPUs (AMD EPYC).", "r²SCAN+SOC single point with density of states (10 atoms, 75 k-points, 600-point k-mesh for the density of states): 49 s on 16 vCPUs (AMD EPYC).", "Together these used 40 vCPU-minutes."]}}